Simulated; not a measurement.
{"formula": "K2SiO3", "space_group": "P2_1/c", "property": "relaxed structure and ground state", "method": {"name": "LAK", "program": "VASP 6.6.1", "in_general": "The crystal is relaxed with density functional theory in VASP, a plane-wave PAW code, using LAK, a meta-GGA functional, with spin. DFT starts from a learned potential's guess (PET-MAD or PET-OMat) where that lies near the starting structure, and from the starting structure too where the guess goes far. A few collinear magnetic orders are tried wherever a moment survives, and the relaxation keeps the starting symmetry unless such an order lowers it. All this is at 0 K, for perfectly ordered crystals, without zero-point energy, spin–orbit coupling, a Hubbard U or long-range dispersion forces. VASP gives the energies, forces and stresses, and our own optimiser moves the atoms and the cell, with the stress corrected for the finite cutoff."}, "structure": {"cell": {"a": 6.254, "b": 12.693, "c": 15.733, "beta": 107.43}, "sites": [["K", "4e", 0.0266, 0.1182, 0.419], ["K", "4e", 0.1101, 0.1152, 0.86], ["K", "4e", 0.1157, 0.6984, 0.3008], ["K", "4e", 0.2735, 0.5852, 0.5286], ["K", "4e", 0.3414, 0.5038, 0.7788], ["K", "4e", 0.4186, 0.6389, 0.9985], ["Si", "4e", 0.1734, 0.1158, 0.636], ["Si", "4e", 0.2719, 0.153, 0.1015], ["Si", "4e", 0.4705, 0.2477, 0.2863], ["O", "4e", 0.0613, 0.5811, 0.8517], ["O", "4e", 0.0997, 0.064, 0.113], ["O", "4e", 0.1303, 0.2328, 0.5837], ["O", "4e", 0.2743, 0.7295, 0.6582], ["O", "4e", 0.2869, 0.0374, 0.5823], ["O", "4e", 0.3094, 0.1973, 0.3377], ["O", "4e", 0.351, 0.1408, 0.7371], ["O", "4e", 0.3924, 0.1322, 0.0272], ["O", "4e", 0.4692, 0.1712, 0.1994]], "relaxed_in": "LAK", "starting_structure": "a measured one from the Crystallography Open Database", "before_relaxation": {"space_group": "P2_1/c", "cell": {"a": 6.27, "b": 12.808, "c": 15.788, "beta": 107.47}, "sites": [["K", "4e", 0.0203, 0.1136, 0.4194], ["K", "4e", 0.1092, 0.1185, 0.8619], ["K", "4e", 0.1189, 0.6938, 0.3005], ["K", "4e", 0.2738, 0.5856, 0.5283], ["K", "4e", 0.3442, 0.5062, 0.7802], ["K", "4e", 0.4253, 0.645, 0.9961], ["Si", "4e", 0.1718, 0.1206, 0.6372], ["Si", "4e", 0.2729, 0.1506, 0.1034], ["Si", "4e", 0.467, 0.245, 0.2875], ["O", "4e", 0.0604, 0.5869, 0.8501], ["O", "4e", 0.1018, 0.0627, 0.1131], ["O", "4e", 0.1327, 0.2363, 0.5846], ["O", "4e", 0.28, 0.7324, 0.655], ["O", "4e", 0.2825, 0.0426, 0.5838], ["O", "4e", 0.3049, 0.1966, 0.3375], ["O", "4e", 0.3492, 0.1441, 0.7373], ["O", "4e", 0.3991, 0.1306, 0.0325], ["O", "4e", 0.4681, 0.1689, 0.2026]]}}, "values": {"volume_Å3_per_atom": 16.55, "density_g_per_cm3": 2.58, "formation_energy_eV_per_atom": -2.548, "band_gap_eV": 4.34, "least_direct_gap_eV": 4.34, "magnetic_order": "none"}, "measured": ["Measured at an unlisted temperature: a = 6.270 Å, b = 12.808 Å, c = 15.788 Å and β = 107.47° (Revue de Chimie Minerale 18, 593, 1981; COD 1530995). The relaxed volume is 1.5% smaller. In the measured cell, the relaxed fractional coordinates put every atom within 0.11 Å of its measured place."], "notes_on_the_results": {"notes": ["Relaxed K₂SiO₃: space group P2_1/c, 72 atoms in the primitive cell, 16.55 Å³ per atom, 2.58 g/cm³", "Neighbours: K1 has 6 O at 2.67 to 2.87 Å. K2 has 6 O (5 at 2.70 to 2.80 and 1 at 3.21 Å). K3 has 6 O at 2.62 to 2.96 Å [2 more O at 3.46 to 3.54 Å]. K4 has 5 O at 2.57 to 2.86 Å [1 more O at 3.49 Å]. K5 has 6 O at 2.56 to 2.78 Å [1 more O at 3.39 Å]. K6 has 7 O (4 at 2.73 to 2.84 and 3 at 3.21 to 3.50 Å) and 2 K at 3.33 and 3.42 Å [1 more O at 3.64 Å]. Si1, Si2 and Si3 have 4 O at 1.59 to 1.68 Å [SiO₄ tetrahedron, angles 103 to 118°]. O1 and O6 have 1 Si at 1.60 Å and 5 K at 2.56 to 3.21 Å. O2 and O5 have 1 Si at 1.60 to 1.61 Å and 5 K at 2.71 to 2.84 Å. O3 has 2 Si at 1.68 Å (133° apart) and 4 K (2 at 2.85 to 2.87 and 2 at 3.49 to 3.50 Å). O4 has 1 Si at 1.60 Å and 6 K (4 at 2.72 to 2.86 and 2 at 3.36 to 3.39 Å). O7 and O9 have 2 Si at 1.67 to 1.68 Å (131 to 132° apart) and 2 K at 2.62 to 2.80 Å. O8 has 1 Si at 1.59 Å and 4 K (3 at 2.57 to 2.86 and 1 at 3.21 Å). The shortest Si–Si distance is 3.05 Å, K–Si 3.24 Å and K–K 3.32 Å.", "Formation energy: −2.548 eV per atom, from bcc K (space group Im-3m), Si (space group Fd-3m) and O₂ molecules.", "Magnetism: no moments survive from a start with parallel spins.", "Band gap (LAK): 4.34 eV, direct, at Γ. The valence bands are as high at the zone-boundary point k = (0, 0.5, 0.5), to within 0.01 eV. Here k is in the reciprocal axes of the conventional cell."]}, "run_times": {"this_calculation": ["The learned potential PET-MAD, first guess at the structure, which DFT may not use (72 atoms): 20 s on 4 vCPUs (AMD EPYC).", "VASP, LAK single point, 2 runs (72 atoms): 22 min (4 k-points, spin-polarised, light settings) and 23 min (20 k-points) on 16 vCPUs (AMD EPYC).", "The learned potential PET-OMat, finite-difference Hessian to precondition DFT's relaxation (72 atoms): 30 s on 4 vCPUs (AMD EPYC).", "VASP, LAK relaxation (72 atoms, 4 k-points, 7 steps): 71 min on 16 vCPUs (AMD EPYC).", "VASP, LAK single point with band energies (72 atoms, 8 k-points, bands at 62 k-points): 2.1 h on 16 vCPUs (AMD EPYC).", "Together these used 65 vCPU-hours."]}}